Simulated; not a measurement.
{"formula": "HgIn2NpBr6", "space_group": "R3", "property": "magnetic ground state among collinear orders", "method": {"name": "r²SCAN+rVV10", "program": "dft", "known_error": "On compounds of Ce, Yb and the actinides in our tests, it told rightly whether a magnet has a net moment or is an antiferromagnet in 29 of 41, and gave moments to 30 of 43 that have no magnetic order."}, "notes": ["The moments are spins alone, and a site's is that within a sphere whose radius is about 0.4 of its atom's shortest bond.", "A label such as Br2 counts that element's sites, in the structure's order.", "The values with spin–orbit coupling rest on a further run, with no atom moved and the spins started along c. All the others leave it out. A small change in an actinide's spin doesn't show that the coupling matters little.", "A partly filled 5f shell has several states in r²SCAN, and a calculation can end in one that is up to 0.1 eV per atom above the lowest, with another gap and another ranking of the magnetic orders.", "The moments on neptunium are the spins alone, without the orbital moment, which opposes the spin and is usually as large or larger. The real moments on neptunium, and their order, may be quite different, or they may vanish.", "r²SCAN puts the filled 5f levels of neptunium too high and the empty ones too low, so the real gap may be much wider than r²SCAN's, as it was by 1.5 to 2 eV in our tests of three dioxides.", "The nearest spins form triangles, whose three spins can't all be opposed. So a non-collinear order, which this search leaves out, may be lower."], "caution": "Some of these results are doubtful; see the notes after them.", "structure": {"cell": {"a": 7.624, "c": 23.154}, "sites": [["Hg", "3a", 0, 0, 0], ["In", "3a", 0, 0, 0.1437], ["In", "3a", 0, 0, 0.6779], ["Np", "3a", 0, 0, 0.5053], ["Br", "9b", 0.0756, 0.3262, 0.4367], ["Br", "9b", 0.0809, 0.7412, 0.2412]], "relaxed_in": "r²SCAN+rVV10", "starting_structure": "a calculated one from the Alexandria database"}, "values": {"magnetic_order": "antiferromagnetic", "kind_of_order_is_decided_in_this_method": false, "net_moment_μB_per_formula_unit": 0.0, "site_moments_μB": {"Np": [3.0, -3.0], "Br2": [0.03, -0.03]}, "with_spin_orbit": {"sizes_of_spin_moments_μB": {"Np": 2.84}}, "without_it_on_the_same_k_points": {"sizes_of_spin_moments_μB": {"Np": 3.0}}, "list_of_orders": [{"order": "the ground state's order (spins opposed in 2/3 of the Np–Np pairs at 7.62 Å and 2/3 at 8.88 Å)", "energy_meV_per_magnetic_atom": -0.6}, {"order": "spins opposed in 2/3 of the Np–Np pairs at 7.62 Å and 1/3 at 8.88 Å", "energy_meV_per_magnetic_atom": -0.5}, {"order": "spins opposed in none of the Np–Np pairs at 7.62 Å and all at 8.88 Å", "energy_meV_per_magnetic_atom": -0.4}, {"order": "parallel spins", "energy_meV_per_magnetic_atom": 0}]}, "ground_state": {"method": "r²SCAN+rVV10", "program": "dft", "energy_above_hull_meV_per_atom": 161}, "notes_on_the_results": {"notes": ["By their coarse meshes of k-points, the list's energies can be several meV off.", "The magnetic order is undecided, since the lowest states are too close to rank with confidence. One of them has a net moment of 3.0 μB per formula unit, and the values are for another. Spins are opposed in 2/3 of the Np–Np pairs at 7.62 Å and in 2/3 at 8.88 Å. The spins form alternating (012) layers, 5.7 Å apart. With its spins parallel, the net moment is 3.00 μB per formula unit, which counts the spin outside the spheres too. The spins lie 7.6 Å or more apart and hardly couple, so they would be paramagnetic at all but the lowest temperatures.", "This is the lowest state found from five collinear starts. The list's distances and energies, per Np, are from rougher runs with fewer k-points, on the structure relaxed from parallel spins. With the full k-points, and relaxed only where that promised a gain, this state lies 0.4 meV per Np below parallel spins. Relaxing this order promised next to no gain, so its structure is the one to which the parallel start relaxed. The gap depends on the order: in r²SCAN+rVV10 and on the same k-points, another state, with a net moment of 3.0 μB per formula unit, has a gap that is 0.06 eV narrower. The list leaves out the state without moments, which lies at +2464."]}}